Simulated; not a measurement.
{"formula": "Ga2O3", "space_group": "C2/m", "property": "the elastic constants, and the bulk, shear and Young's moduli", "method": {"name": "small strains, starting from the crystal as relaxed in r²SCAN+D3", "program": "our DFT code", "run_in": "r²SCAN+D3", "as_run": ["Our DFT code strained the relaxed crystal, in r²SCAN+D3."], "in_general": "The cell is strained slightly along each independent direction, its atoms are relaxed, and the elastic constants are read from the stresses, in the ground state's own method and magnetic order. The moduli are Hill's means for a dense polycrystal at 0 K. They say how a perfect crystal gives at first, and nothing of when it yields or breaks. Our DFT code, VASP or ABINIT gives the forces and stresses, and our own scripts fit the constants to them. Outside our DFT code they also relax the atoms, and they correct VASP's stress for its cutoff."}, "notes": ["Our DFT code strained the relaxed crystal, in r²SCAN+D3."], "structure": {"cell": {"a": 12.212, "b": 3.032, "c": 5.796, "beta": 103.8}, "sites": [["Ga", "4i", 0.0908, 0, 0.2951], ["Ga", "4i", 0.3411, 0, 0.1856], ["O", "4i", 0.1651, 0, 0.6092], ["O", "4i", 0.1731, 0, 0.0628], ["O", "4i", 0.4963, 0, 0.7557]], "relaxed_in": "r²SCAN+D3", "starting_structure": "a measured one from the Crystallography Open Database"}, "values": {"bulk_modulus_in_GPa": 185, "shear_modulus_in_GPa": 80, "Young's_modulus_in_GPa": 210}, "notes_on_the_results": {"notes": ["Elastic constants in GPa (atoms relaxed under strains of about 1%, x along a and y in the plane of a and b): C₁₁ = 246, C₁₂ = 127, C₁₃ = 142, C₂₂ = 359, C₂₃ = 87.2, C₃₃ = 359, C₄₄ = 57.0, C₅₅ = 74.1, C₆₆ = 99.5, C₁₅ = −20.1, C₂₅ = 12.6, C₃₅ = 9.2, C₄₆ = 19.9.", "A polycrystal, by Hill's mean: bulk modulus 185 GPa, shear modulus 80.3 GPa, Young's modulus 210 GPa, Poisson's ratio 0.31."]}, "run_times": {"this_calculation": ["Our DFT code, r²SCAN+D3 relaxation in a fixed cell for the elastic constants, 9 runs (10 atoms, 200 k-points): from 9 s to 54 s (both of those: 5 steps) on 16 vCPUs, summing to 3.8 min."]}}